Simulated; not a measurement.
{"formula": "RbTl3Br4", "space_group": "Cmmm", "property": "refractive index and optical absorption", "method": {"name": "r²SCAN with spin–orbit coupling, by independent particles, with the shift that would give HSE06's gap without the coupling, and without excitons, local fields or phonons", "program": "dft", "known_error": "In our tests it missed 15 measured gaps of compounds of Tl, Pb or Bi by 0.4 eV on average, mostly too low, and eight refractive indices were 4% too high."}, "notes": ["Each transition is smeared by 0.1 eV, which limits how well an onset is placed.", "In our tests on five halides of Tl or Pb, HSE06's gap with the coupling was 0.4 to 1.0 eV narrower than the measured one.", "The remaining notes are on the crystal's structure and ground state.", "Without spin–orbit coupling, the gap in r²SCAN+rVV10 of a halide of Tl or Pb is typically about 10% too narrow.", "With spin–orbit coupling a gap in r²SCAN+rVV10 is usually too narrow, so it needn't be nearer the real one than the gap without."], "values": {"refractive_index_at_long_wavelengths": 2.07, "electronic_permittivity": 4.29, "refractive_index_at_589_nm": 2.19, "birefringence_at_long_wavelengths": 0.004, "birefringence_at_589_nm": 0.004, "abbe_number": null, "onset_of_direct_absorption_at_1_per_μm_eV": 2.79, "onset_above_band_gap_eV": 0.05, "onset_of_direct_absorption_at_10_per_μm_eV": 3.65, "direct_absorption_at_589_nm_per_μm": 0, "efficiency_of_an_ideal_solar_cell_0.5_μm_thick_by_direct_absorption_percent": 6.9}, "structure": {"cell": {"a": 9.423, "b": 13.319, "c": 4.71}, "sites": [["Rb", "2a", 0, 0, 0], ["Tl", "2b", 0.5, 0, 0], ["Tl", "4f", 0.25, 0.25, 0.5], ["Br", "4h", 0.2542, 0, 0.5], ["Br", "4i", 0, 0.2518, 0]], "relaxed_in": "r²SCAN+rVV10", "starting_structure": "a calculated one from the Alexandria database"}, "ground_state": {"method": "r²SCAN+rVV10", "program": "dft", "energy_above_hull_meV_per_atom": 29, "magnetic_order": "none"}, "notes_on_the_results": {"notes": ["Every transition is moved up by 0.35 eV, which without the coupling would make the least direct gap 3.10 eV, as in HSE06. The coupling narrows r²SCAN's least direct gap by 0.36 eV, to 2.39 eV, which the shift makes 2.74 eV. It narrows r²SCAN's band gap by 0.35 eV, and the same change turns the 3.09 eV in HSE06 into 2.74 eV.", "The polarisations' onsets lie close together: their spread, from where one reaches 1 per μm to where all do, is 0.03 eV.", "Up to 10 eV, the mean ε₂, smoothed by 0.1 eV, has peaks of 6.5 at 5.5 eV and 5.6 at 6.5 eV.", "The mean index rises by 0.1158 from 656 to 486 nm, for an Abbe number of 10.3, which doesn't count, since the crystal absorbs at or near those wavelengths.", "Sunlight (AM1.5G) offers 3.6 mA/cm² above the band gap of 2.74 eV, of which a film 500 nm thick on a mirror, with no reflection at its front, absorbs 3.1. With only the radiative loss of a perfect absorber with that gap, a film's efficiency would be 6.9%.", "Without the coupling, by the same functional and shift, absorption would reach 1 per μm at 3.19 eV, which is 0.10 eV above its band gap of 3.09 eV; the spread between polarisations would be 0.31 eV; the index at 589 nm would be 2.13; the Abbe number would be 14.3; a film's efficiency would be 2.8%."]}, "run_times": {"this_property": ["r²SCAN single point, 2 runs (8 atoms): 6 s (32 k-points) and 7 s (120 k-points) on 4 vCPUs (AMD EPYC).", "r²SCAN single point with band energies, 2 runs (8 atoms, 32 k-points): 6 s (bands at 27 k-points) and 10 s (bands at 79 k-points) on 4 vCPUs (AMD EPYC).", "HSE06 single point with band energies (8 atoms, 45 k-points, bands at 3 k-points): 9 s on 16 vCPUs (AMD EPYC).", "r²SCAN+SOC single point with band energies (8 atoms, 32 k-points, with a search for the band edges over many further k-points): 10 s on 16 vCPUs (AMD EPYC).", "r²SCAN+SOC single point with independent-particle optics (8 atoms, 96 k-points, 2,592-point k-mesh for the optics, 178 bands): 5.2 min on 16 vCPUs (AMD EPYC).", "r²SCAN single point with independent-particle optics (8 atoms, 96 k-points, 2,592-point k-mesh for the optics, 89 bands): 45 s on 16 vCPUs (Intel Xeon).", "r²SCAN single point with independent-particle optics (8 atoms, 54 k-points, 89 bands, k·p interpolation between the k-points): 46 s on 4 vCPUs (AMD EPYC).", "Together these used 1.8 vCPU-hours."]}}